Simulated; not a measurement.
{"material": "amorphous Ge₃₁Sb₃₁Se₃₈", "nominal_atomic_percent": {"Ge": 31.0, "Sb": 31.0, "Se": 38.0}, "how_its_cells_were_made": "A learned potential (a NEP) cooled 6 melts of about 100 atoms (starting temperature 1200 K) at 0.7 K/ps, under 0.3 GPa, and another, PET-MAD, annealed them. VASP, in r²SCAN+rVV10 without spin, then relaxed each glass's atoms and volume at 0 K. The melts were cooled under a load, which was chosen to bring six trial glasses near their measured densities. So fast a quench leaves more disorder than a real glass has, and the composition may really crystallise or unmix.", "cell": "Number 4 of 6. One cell's values scatter about the glass's.", "atoms_in_the_cell": {"Ge": 32, "Sb": 32, "Se": 39}, "structure": {"method": "A learned potential's quench, last relaxed in r²SCAN+rVV10 by our DFT code.", "cubic_cell_side_angstrom": 14.305, "positions_angstrom": {"Ge": [[11.39, 1.44, 0.52], [6.9, 12.19, 4.41], [5.87, 6.87, 5.47], [7.42, 8.75, 5.55], [13.23, 9.68, 0.4], [11.78, 2.75, 8.18], [10.01, 3.71, 11.56], [4.62, 3.73, 4.96], [9.04, 11.65, 11.15], [8.41, 7.6, 2.4], [8.96, 4.61, 0.1], [2.55, 9.16, 8.42], [3.82, 12.34, 1.34], [6.14, 14.16, 6.19], [6.5, 1.11, 0.97], [11.39, 6.45, 9.06], [0.19, 13.83, 1.07], [2.77, 13.81, 8.16], [1.85, 13.48, 4.44], [10.14, 9.78, 8.0], [4.01, 0.31, 4.85], [10.84, 13.16, 6.72], [12.25, 3.01, 10.6], [12.93, 0.7, 11.69], [4.96, 8.72, 8.75], [0.07, 4.2, 7.27], [5.48, 6.38, 7.92], [9.9, 13.73, 10.16], [9.38, 3.65, 2.36], [3.37, 13.25, 11.93], [2.84, 5.47, 5.35], [9.54, 2.03, 7.58]], "Sb": [[12.41, 0.57, 3.99], [5.62, 0.05, 10.91], [1.3, 6.95, 9.33], [0.79, 12.63, 6.79], [8.54, 11.03, 1.45], [13.9, 8.15, 6.53], [3.66, 7.78, 4.27], [5.45, 2.39, 7.14], [5.22, 12.85, 8.44], [6.82, 12.25, 12.51], [6.9, 4.38, 9.22], [13.28, 11.74, 11.66], [5.15, 5.42, 11.8], [9.3, 5.66, 4.17], [3.35, 7.23, 1.28], [13.27, 9.02, 10.61], [8.71, 9.2, 10.16], [2.27, 2.87, 10.14], [5.41, 5.36, 0.45], [7.71, 6.95, 14.24], [3.99, 2.86, 12.4], [3.1, 10.45, 12.09], [1.44, 0.12, 10.41], [6.55, 9.49, 3.11], [1.41, 4.17, 12.58], [12.09, 8.75, 4.28], [12.76, 10.27, 8.08], [10.81, 11.17, 13.12], [2.61, 6.78, 11.97], [10.76, 8.45, 12.02], [13.74, 6.26, 1.31], [1.8, 9.97, 5.97]], "Se": [[0.66, 1.03, 3.37], [11.81, 4.92, 7.11], [0.66, 4.72, 4.95], [8.06, 13.71, 14.28], [4.5, 10.35, 0.38], [13.49, 1.86, 6.82], [11.76, 3.08, 2.41], [6.23, 10.08, 7.18], [11.82, 6.24, 3.78], [12.96, 5.29, 10.61], [8.28, 1.02, 9.32], [4.01, 2.19, 3.3], [6.3, 5.1, 3.89], [9.01, 11.77, 7.23], [8.14, 3.81, 6.84], [8.19, 1.66, 2.79], [12.35, 12.34, 5.11], [2.09, 11.68, 2.87], [10.3, 8.97, 1.8], [5.5, 13.5, 2.65], [10.54, 0.43, 12.26], [13.77, 1.56, 13.89], [9.16, 5.63, 10.15], [1.88, 11.03, 9.7], [5.41, 9.41, 10.99], [7.95, 3.12, 12.8], [11.13, 4.73, 13.45], [14.06, 7.71, 13.46], [1.81, 5.16, 1.58], [3.19, 5.46, 7.85], [9.64, 8.09, 6.34], [14.26, 8.59, 2.57], [3.22, 14.17, 14.21], [2.85, 1.58, 6.82], [0.54, 11.43, 13.71], [11.88, 13.8, 8.79], [11.97, 13.52, 1.72], [9.13, 12.47, 3.49], [9.68, 0.66, 5.65]]}}, "density": {"method": "The volume that VASP's r²SCAN+rVV10 gave after the learned potential's quench.", "known_error": "It was about 4% under the measured density in 32 chalcogenide glasses and films.", "g_per_cm3": 5.28}, "thermal_conductivity": {"method": "Calculated by the harmonic theory of Allen and Feldman, in r²SCAN+rVV10 without spin, by our plane-wave PAW DFT code. That relaxed the cell's atoms again at its volume, to 0.003 eV/Å, and found its force constants by perturbation theory, at 300 eV and Γ. They were interpolated to 4×4×4 wavevectors, with the long-ranged forces of the Born charges. A mode's diffusivity sums its couplings to the others by the heat flux, and we gave that sum's delta function a Gaussian's standard deviation of 0.38 meV, which is four spacings of the lower half of the modes. The modes have Bose–Einstein statistics, and the structure is frozen at every temperature. Anharmonicity, the long free paths of sound waves, any electrons' heat and a film's interfaces are left out.", "known_error": "It usually reads low, and it failed its check on changes. For about 35 chalcogenide glasses and films at room temperature, it gave a median of about 0.75 of the measured value, and 0.6 to 1.15 for eight in ten. Most bulk selenides read about 0.7, as did Ge₂Sb₂Te₅, the best-measured film, while one laboratory's films and two Te-rich glasses mostly read high. It followed the changes among bulk Ge–Ga–Se glasses, but among like tellurides it did worse than assuming none. Other temperatures are unchecked, and many such glasses soften or crystallise below 600 K.", "at_300_k_w_per_m_k": 0.176, "along_x_y_and_z_at_300_k_w_per_m_k": [0.169, 0.161, 0.199], "by_temperature_w_per_m_k": {"100 K": 0.161, "150 K": 0.17, "200 K": 0.174, "250 K": 0.175, "300 K": 0.176, "400 K": 0.177, "500 K": 0.178, "600 K": 0.178}}, "dielectric_response": {"method": "Perturbation theory in r²SCAN+rVV10 by our DFT code, on one shifted k-point, with the ions' part from the harmonic modes at Γ. One soft mode can dominate that part in a cell.", "known_error": "These weren't checked against measurements, and defect levels in a quenched cell's gap can inflate them. In 99 chalcogenide cells the electronic constant was a median 6% above that of a method in VASP, and the static one 9%. In this cell, the program warned that the k-points may be too few for this response.", "electronic_dielectric_constant": 18.3, "static_dielectric_constant": 31.6, "mean_born_charges_e": {"Ge": 1.82, "Sb": 0.93, "Se": -2.25}}, "run_times": ["r²SCAN+rVV10 relaxation, perturbation theory with a field and Allen–Feldman sums in our DFT code (103 atoms): 1,105 s on 16 vCPUs (AMD EPYC)."]}